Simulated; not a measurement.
{"formula": "Ba2PoO5", "space_group": "C2/c", "property": "spin–orbit splittings at the band edges", "method": {"name": "r²SCAN with spin–orbit coupling", "program": "dft", "known_error": "In our tests on 11 semiconductors with no atom heavier than tellurium, r²SCAN's split-off energies were typically 5% under the measured ones (in Carrier and Wei, arXiv:cond-mat/0403409), while its gaps are usually too narrow, and its spin splittings have had only one test against measurement (Sakano et al., arXiv:1205.3005)."}, "notes": ["The bands, and so the gap, were made self-consistent with spin–orbit coupling, with no atom moved.", "The crystal has an inversion, which with time reversal keeps every level twofold, so no band's spins are split.", "Coordinates of k are in the reciprocal axes of the conventional cell.", "The remaining notes are on the crystal's structure and ground state.", "Nearly all the compounds of Po from which the hull is built are copies of like elements' compounds, so a missing competing phase is likelier than usual."], "caution": "The crystal's structure or ground state is in some doubt; see the notes after the results.", "structure": {"cell": {"a": 13.281, "b": 6.229, "c": 7.923, "beta": 123.57}, "sites": [["Ba", "8f", 0.1618, 0.4928, 0.4856], ["Po", "4a", 0, 0, 0], ["O", "4e", 0, 0.8578, 0.25], ["O", "8f", 0.0557, 0.2908, 0.1305], ["O", "8f", 0.1739, 0.0959, 0.6271]], "relaxed_in": "r²SCAN", "starting_structure": "a guess, made by putting other elements into another crystal's structure, with its cell estimated from like compounds, by learned potentials and a fit to DFT's volumes"}, "values": {"r²SCAN_gap_without_the_coupling_eV": 1.76, "r²SCAN_gap_with_the_coupling_eV": 1.78, "valence_top_at": "zone-boundary point k = (0.5, 0.5, 0)", "conduction_bottom_at": "Γ", "valence_spin_splitting_meV": 0, "valence_spin_splitting_coefficient_α_eV_Å": 0, "conduction_spin_splitting_meV": 0, "conduction_spin_splitting_coefficient_α_eV_Å": 0}, "ground_state": {"method": "r²SCAN", "program": "dft", "energy_above_hull_meV_per_atom": 7, "magnetic_order": "none"}, "notes_on_the_results": {"notes": ["Without the coupling, neither edge is a threefold level that lies clear of the other bands, so no split-off energy is given.", "The remaining notes are on the crystal's structure and ground state.", "Spin–orbit coupling narrows the gap in r²SCAN little, if at all. In our tests on such compounds of Pb, Bi or Po, that gap was typically 20 to 30% narrower than HSE06's, which may itself be too wide."]}, "run_times": {"this_property": ["r²SCAN+SOC single point with band energies (16 atoms, 36 k-points, with a search for the band edges over many further k-points): 5.0 min on 16 vCPUs (Intel Xeon)."]}}